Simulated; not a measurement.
{"formula": "Na2ScPaSe4", "space_group": "P2/m", "property": "magnetic ground state among collinear orders", "method": {"name": "r²SCAN", "program": "dft", "known_error": "On compounds of Ce, Yb and the actinides in our tests, it told rightly whether a magnet has a net moment or is an antiferromagnet in 29 of 41, and gave moments to 30 of 43 that have no magnetic order. Its competing phases and elements may have used any of our builds. Put on one zero, their energies agreed within 0.13 meV per atom in nine of ten, but about one magnetic run in fifty ended in another state."}, "notes": ["The moments are spins alone, and a site's is that within a sphere whose radius is about 0.4 of its atom's shortest bond.", "The values with spin–orbit coupling rest on a further run, with no atom moved and the spins started along c. All the others leave it out.", "Few compounds of Pa have been made, so a missing competing phase is likelier than usual.", "A partly filled 5f shell has several states in r²SCAN, and a calculation can end in one that is up to 0.1 eV per atom above the lowest, with another gap and another ranking of the magnetic orders.", "The moments on protactinium are the spins alone, without the orbital moment, which opposes the spin and is usually as large or larger. The real moments on protactinium, and their order, may be quite different, or they may vanish.", "r²SCAN puts the filled 5f levels of protactinium too high and the empty ones too low, which can close a gap.", "r²SCAN can give a metal moments that are too large, or that the real one lacks, and can choose the wrong order."], "caution": "Some of these results are doubtful; see the notes after them.", "structure": {"cell": {"a": 7.022, "b": 3.991, "c": 7.383, "beta": 107.86}, "sites": [["Na", "1a", 0, 0, 0], ["Na", "1e", 0.5, 0.5, 0], ["Sc", "1f", 0, 0.5, 0.5], ["Pa", "1g", 0.5, 0, 0.5], ["Se", "2m", 0.2305, 0, 0.7243], ["Se", "2n", 0.2409, 0.5, 0.2633]], "relaxed_in": "r²SCAN", "starting_structure": "a calculated one from the Alexandria database"}, "values": {"magnetic_order": "antiferromagnetic", "kind_of_order_is_decided_in_this_method": true, "net_moment_μB_per_formula_unit": 0.0, "site_moments_μB": {"Sc": [0.23, -0.23], "Pa": [1.17, -1.17]}, "with_spin_orbit": {"sizes_of_spin_moments_μB": {"Sc": 0.23, "Pa": 1.07}}, "without_it_on_the_same_k_points": {"sizes_of_spin_moments_μB": {"Sc": 0.22, "Pa": 1.18}}, "list_of_orders": [{"order": "the ground state's order (spins opposed in none of the Pa–Pa pairs at 3.99 Å, none at 7.02 Å and all at 7.38 Å)", "energy_meV_per_magnetic_atom": -4.6}, {"order": "spins opposed in none of the Pa–Pa pairs at 3.99 Å, none at 7.02 Å and half at 7.38 Å", "energy_meV_per_magnetic_atom": -2.3}, {"order": "parallel spins", "energy_meV_per_magnetic_atom": 0}, {"order": "spins opposed in none of the Pa–Pa pairs at 3.99 Å, all at 7.02 Å and none at 7.38 Å", "energy_meV_per_magnetic_atom": 32}, {"order": "spins opposed in all of the Pa–Pa pairs at 3.99 Å, all at 7.02 Å and all at 7.38 Å", "energy_meV_per_magnetic_atom": 126}]}, "ground_state": {"method": "r²SCAN", "program": "dft", "energy_above_hull_meV_per_atom": 31}, "notes_on_the_results": {"notes": ["By their coarse meshes of k-points, the list's energies can be several meV off.", "Spins are parallel out to 7.02 Å, and opposed in all of the Pa–Pa pairs at 7.38 Å and in none at 7.98 Å. The spins form alternating (001) layers, 7.0 Å apart.", "This is the lowest state found from ten collinear starts. The list's distances and energies, per Pa, are from rougher runs with fewer k-points, on the structure relaxed from parallel spins. With the full k-points, and relaxed only where that promised a gain, this state lies 4.5 meV per Pa below parallel spins. Relaxing this order promised next to no gain, so its structure is the one to which the parallel start relaxed. The list leaves out further states, from +36 up.", "Spin–orbit coupling takes the ground state's density of states at the Fermi level from 0.37 to 0.44 per eV per atom."]}}